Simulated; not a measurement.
{"formula": "Ba2LuFeO6", "space_group": "Fm-3m", "property": "magnetocrystalline anisotropy and orbital moments", "method": {"name": "r²SCAN with spin–orbit coupling, in the projected form, by second variation", "program": "dft", "known_error": "On insulators with first-row d³ or high-spin d⁵ ions in our tests, it missed the measured anisotropy by up to 0.35 meV per magnetic atom. On eight of those in the DFT code, second variation missed by up to 0.13 meV, which was half of that crystal's measured value, and gave the wrong sign for one with a tiny anisotropy. r²SCAN has no unique form for spins that can tilt. On 60 random magnets with small cells, in the DFT code but with older PAW data and coarser k-meshes, the spin–orbit part in its multicollinear form, which we trust less, differed from the projected form's by a median of 21%, and had the other sign for 6. In the projected form, second variation came within 10% of self-consistent runs for 56 of the 58 of those that had both."}, "notes": ["In the calculated order, spins are opposed in half of the Fe–Fe pairs at 5.75 Å and in all at 8.14 Å. The real crystal's pattern can be another.", "The anisotropy is for 0 K, and includes the dipolar energy. We haven't tested the orbital moments against measurements.", "The remaining notes are on the crystal's structure and ground state.", "In our tests on oxides, the gap in r²SCAN with a U missed measured ones by 0.5 eV on average, and was about as often too wide as too narrow.", "r²SCAN+U can choose the wrong magnetic order, or give one to a crystal that really has none."], "values": {"anisotropy_constant_MJ_per_m3": -0.077, "anisotropy_energy_meV_per_magnetic_atom": -0.064, "easy_plane_at_right_angles_to": "[1 1 −1]", "direction_is_clear_of_the_known_error": false, "orbital_moments_μB": {"spins along [1 1 −1]": {"Fe": -0.003, "O": 0.003}, "spins along [1 −1 0]": {"Fe": -0.003, "O": 0.003}}}, "structure": {"cell": {"a": 8.135}, "sites": [["Ba", "8c", 0.25, 0.25, 0.25], ["Lu", "4a", 0, 0, 0], ["Fe", "4b", 0.5, 0.5, 0.5], ["O", "24e", 0.2679, 0, 0]], "relaxed_in": "r²SCAN+U (U = 2.5 eV on Fe)", "starting_structure": "a calculated one from the Alexandria database"}, "ground_state": {"method": "r²SCAN+U", "program": "dft", "energy_above_hull_meV_per_atom": 6, "magnetic_order": "antiferromagnetic"}, "notes_on_the_results": {"notes": ["Spin–orbit coupling is added to the collinear state by second variation. In r²SCAN the spin moments within atomic spheres are Fe ±2.42, O ±0.05 μB. This calculation leaves out the U, so its moments and gap differ from the ground state's. Without spin–orbit coupling, and on a rough k-mesh, the gap is about 1.3 eV.", "The spins come out lying in the plane at right angles to [1 1 −1]. Along [1 1 −1] they cost 0.064 meV per magnetic atom more, so K = −0.077 MJ/m³. In our tests on insulators semilocal functionals have missed by as much as this K, so which direction is easiest is in some doubt. The order has less symmetry than the crystal, and this is for the domain whose spins are reversed by the shortest step along [110] and kept by that along [011].", "In meV per magnetic atom, the energy along [1 −1 0] less that along [1 1 −1] is made of −0.045 from spin–orbit coupling in second variation and −0.019 from the dipolar fields between the atoms (without a sample's shape). Half the change in each element's spin–orbit energy is Ba −0.032, Lu −0.003, Fe −0.010, O +0.001. That splits what two elements cause together equally between them, and would add up to the first part if second order were exact.", "Orbital moments are means over a site's atoms, projected on orthogonalised (Löwdin) atomic orbitals, in second variation, and positive where parallel to the atom's spin.", "The dipolar part is summed over the spin density of the run without spin–orbit coupling. It leaves out each atom's field on itself, taking an atom to be all the points that lie nearest to it.", "In its projected form, r²SCAN sees the spin density only along the direction that is being tested, so a tilt of the spins away from that direction has no exchange field.", "The finest k-mesh has 256 points, with a smearing of 0.05 eV. The directions are compared by their free energies at that smearing. The PAW data and the cutoff, of 594 eV, are the defaults of the DFT code."]}, "run_times": {"this_property": ["r²SCAN single point (20 atoms, 32 k-points, spin-polarised): 16 s on 4 vCPUs (Intel Xeon).", "NumPy and SciPy, dipolar sum over the spin density: 14 s on 4 vCPUs (Intel Xeon).", "r²SCAN single point with force-theorem magnetic anisotropy, continued from the converged state, 2 runs (20 atoms, 32 k-points, spin-polarised): 60 s and 2.4 min (256-point k-mesh for the non-self-consistent bands) on 4 vCPUs (Intel Xeon).", "Together these used 16 vCPU-minutes."]}}